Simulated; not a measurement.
{"formula": "Ni21Zn2B6", "space_group": "Fm-3m", "property": "relaxed structure and formation energy", "method": {"name": "r²SCAN", "program": "dft", "known_error": "On magnetic metals in our tests, it missed measured formation enthalpies by 0.08 eV per atom and volumes by 2% on average. Its competing phases and elements may have used any of our builds. Put on one zero, their energies agreed within 0.13 meV per atom in nine of ten, but about one magnetic run in fifty ended in another state."}, "notes": ["A learned potential took the relaxation's first steps, and DFT finished it. No distortion of lower symmetry was looked for, except any that an order of spins or orbitals brings, so the crystal may be unstable against one.", "The hull is built from a list of measured and predicted phases of these elements, in the same method. Most of those were relaxed by a learned potential and then loosely by DFT, which in a few left the potential's cell as it was.", "In our tests the cohesive energies of 22 transition metals missed by 0.4 eV per atom on average, and a compound carries its elements' errors in proportion.", "The states at the Fermi level are averaged over about 0.1 eV.", "A label such as Ni1 counts that element's sites, in the structure's order.", "Our list of phases has no other structure of this formula, so none was compared.", "r²SCAN can give a metal moments that are too large, or that the real one lacks, and can choose the wrong order."], "structure": {"cell": {"a": 10.369}, "sites": [["Ni", "4a", 0, 0, 0], ["Ni", "32f", 0.383, 0.383, 0.383], ["Ni", "48h", 0, 0.1687, 0.1687], ["Zn", "8c", 0.25, 0.25, 0.25], ["B", "24e", 0.2742, 0, 0]], "relaxed_in": "r²SCAN", "before_relaxation": {"source": "a calculated one from the Alexandria database", "space_group": "Fm-3m", "cell": {"a": 10.483}, "sites": [["Ni", "4a", 0, 0, 0], ["Ni", "32f", 0.383, 0.383, 0.383], ["Ni", "48h", 0, 0.1686, 0.1686], ["Zn", "8c", 0.25, 0.25, 0.25], ["B", "24e", 0.2742, 0, 0]]}}, "values": {"formation_energy_eV_per_atom": -0.252, "energy_above_hull_meV_per_atom": 0, "cohesive_energy_eV_per_atom": 5.0, "band_gap_eV": 0.0, "states_at_fermi_level_per_eV_per_atom": 0.57, "unenhanced_sommerfeld_coefficient_mJ_per_K2_per_mol_of_atoms": 1.33, "density_g_per_cm3": 8.51, "volume_Å3_per_atom": 9.61, "magnetic_order": "antiferromagnetic", "kind_of_order_is_decided_in_this_method": true, "net_moment_μB_per_formula_unit": 0.0, "dimensions_of_bonding": 3, "is_polar": false, "nearest_neighbours_Å": {"Ni–B": 2.05, "Ni–Ni": 2.38, "Ni–Zn": 2.39}, "neighbours": {"Ni1": "12 Ni at 2.47 Å", "Ni2": "3 B at 2.05 Å, 1 Zn at 2.39 Å and 9 Ni (3 at 2.43 and 6 at 2.59 Å)", "Ni3": "2 B at 2.06 Å (154° apart), 10 Ni (1 at 2.38, 5 at 2.47 and 4 at 2.59 Å) and 2 Zn at 2.85 Å", "Zn": "16 Ni (4 at 2.39 and 12 at 2.85 Å)", "B": "8 Ni (4 at 2.05 and 4 at 2.06 Å) [BNi₈ square antiprism]"}, "lowest_mixture_of_other_formulas": [{"formula": "Ni20Zn3B6", "space_group": "Fm-3m", "share_of_atoms": 0.667, "formation_energy_eV_per_atom": -0.271, "structure_is_from": "the Materials Project"}, {"formula": "Ni3B", "space_group": "Pnma", "share_of_atoms": 0.276, "formation_energy_eV_per_atom": -0.241, "structure_is_from": "the Materials Project"}, {"formula": "Ni", "share_of_atoms": 0.058}], "energy_above_that_mixture_meV_per_atom": -4}, "notes_on_the_results": {"notes": ["The formation energy is relative to ferromagnetic fcc Ni, hcp Zn and α-rhombohedral B.", "The relaxed crystal is itself among the listed phases, one from Alexandria."]}, "run_times": {"relaxation_and_ground_state": ["The learned potential PET-OMat, first guess at the structure, which DFT may not use (29 atoms): 8 s on 4 vCPUs (AMD EPYC).", "r²SCAN single point, 4 runs (29 atoms): from 12 s (5×5×5 k-mesh, light settings) to 36 s (128 k-points, spin-polarised, light settings) on 4 vCPUs (Intel Xeon), summing to 1.7 min.", "r²SCAN single point, 6 runs (spin-polarised): from 35 s (29 atoms, 8×8×8 k-mesh) to 97 s (58 atoms, 256 k-points) on 16 vCPUs (Intel Xeon), summing to 5.3 min.", "r²SCAN relaxation, 2 runs (spin-polarised): 32 s (29 atoms, 5×5×5 k-mesh, 5 steps) and 3.3 min (58 atoms, 108 k-points, 4 steps) on 16 vCPUs (Intel Xeon).", "r²SCAN single point with band energies (58 atoms, 256 k-points, bands at 68 k-points, spin-polarised): 3.9 min on 16 vCPUs (Intel Xeon).", "Together these used 3.6 vCPU-hours."]}}